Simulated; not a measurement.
{"formula": "FeIr", "space_group": "C2/m", "property": "magnetocrystalline anisotropy and orbital moments", "method": {"name": "r²SCAN with spin–orbit coupling, in the projected form, by second variation, summed by tetrahedra", "program": "dft", "known_error": "On 20 ferromagnetic metals in our tests, given their measured structures and orders, it had the measured easy direction for 16 and the anisotropy constant within a factor of two for 10, but another order can reverse its sign. r²SCAN has no unique form for spins that can tilt. On 60 random magnets with small cells, in the DFT code but with smearing, older PAW data and coarser k-meshes, the spin–orbit part in its multicollinear form, which we trust less, differed from the projected form's by a median of 21%, and had the other sign for 6. In the projected form, second variation came within 10% of self-consistent runs for 56 of the 58 of those that had both."}, "notes": ["In the calculated order, spins are opposed in all of the Fe–Fe pairs at 2.66 Å and in none at 2.72 Å. The real crystal's pattern can be another.", "With so heavy an element, second variation can be a third off a self-consistent result.", "The anisotropy is for 0 K, and includes the dipolar energy. We haven't tested the orbital moments against measurements.", "The remaining notes are on the crystal's structure and ground state.", "r²SCAN puts the magnetic metals Cr, Fe and Co too low in energy beside many of their compounds, so one that has been made can seem unstable, most of all where that element is among its competing phases.", "r²SCAN can give a metal moments that are too large, or that the real one lacks, and can choose the wrong order."], "values": {"anisotropy_constant_MJ_per_m3": 12.5, "anisotropy_energy_meV_per_magnetic_atom": 2.1, "easy_axis": "b", "hard_axis": "a", "direction_is_clear_of_the_k_point_error": true, "orbital_moments_μB": {"spins along b": {"Fe": 0.096, "Ir": 0.009}, "spins along [0.22 0 1]": {"Fe": 0.086, "Ir": 0.0}}}, "structure": {"cell": {"a": 9.981, "b": 2.718, "c": 4.493, "beta": 119.12}, "sites": [["Fe", "4i", 0.121, 0, 0.4504], ["Ir", "4i", 0.3729, 0, 0.0384]], "relaxed_in": "r²SCAN", "starting_structure": "a calculated one from the Alexandria database"}, "ground_state": {"method": "r²SCAN", "program": "dft", "energy_above_hull_meV_per_atom": 79, "magnetic_order": "antiferromagnetic"}, "notes_on_the_results": {"notes": ["Spin–orbit coupling is added to the collinear state by second variation. In r²SCAN the spin moments within atomic spheres are Fe ±3.13, Ir ±0.05 μB.", "The easiest direction is b. Spins along [0.22 0 1] cost 2.07 meV per magnetic atom more, and along a, the hardest, 4.02. The barrier between the first two is K = 12.48 MJ/m³, to within about 0.49 from the k-points and how they are summed.", "In meV per magnetic atom, the energy along [0.22 0 1] less that along b is made of +1.93 from spin–orbit coupling in second variation with smearing, +0.11 from removing the smearing and +0.04 from the dipolar fields between the atoms (without a sample's shape). Half the change in each element's spin–orbit energy is Fe +0.39, Ir +1.34. That splits what two elements cause together equally between them, and would add up to the first part if second order were exact.", "Orbital moments are means over a site's atoms, projected on orthogonalised (Löwdin) atomic orbitals, in second variation, and positive where parallel to the atom's spin.", "The dipolar part is summed over the spin density of the run without spin–orbit coupling. It leaves out each atom's field on itself, taking an atom to be all the points that lie nearest to it.", "In its projected form, r²SCAN sees the spin density only along the direction that is being tested, so a tilt of the spins away from that direction has no exchange field.", "The finest k-mesh has 3,456 points. The directions' energies are summed on it by tetrahedra, which have no smearing but converge more slowly with the k-mesh. The density, the spin and orbital moments and the elements' shares have a Gaussian smearing of 0.1 eV. The PAW data and the cutoff, of 627 eV, are the defaults of the DFT code.", "The remaining notes are on the crystal's structure and ground state.", "The crystal lies 79 meV per atom above another structure of this formula, one built by analogy with a form of FeRh, in space group Pm-3m."]}, "run_times": {"this_property": ["r²SCAN single point (8 atoms, 432 k-points, spin-polarised): 11 s on 8 vCPUs (Intel Xeon).", "NumPy and SciPy, dipolar sum over the spin density: 2 s on 8 vCPUs (Intel Xeon).", "r²SCAN single point with force-theorem magnetic anisotropy, continued from the converged state (8 atoms, 432 k-points, 3,456-point k-mesh for the non-self-consistent bands, spin-polarised): 3.7 min on 8 vCPUs (Intel Xeon).", "Together these used 31 vCPU-minutes."]}}